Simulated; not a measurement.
{"formula": "Rb2Sc2NpS6", "space_group": "C2/m", "property": "magnetic ground state among collinear orders", "method": {"name": "r²SCAN+rVV10", "program": "dft", "known_error": "On compounds of Ce, Yb and the actinides in our tests, it told rightly whether a magnet has a net moment or is an antiferromagnet in 29 of 41, and gave moments to 30 of 43 that have no magnetic order."}, "notes": ["The moments are spins alone, and a site's is that within a sphere whose radius is about 0.4 of its atom's shortest bond.", "The values with spin–orbit coupling rest on a further run, with no atom moved and the spins started along c. All the others leave it out. A small change in an actinide's spin doesn't show that the coupling matters little.", "A partly filled 5f shell has several states in r²SCAN, and a calculation can end in one that is up to 0.1 eV per atom above the lowest, with another gap and another ranking of the magnetic orders.", "The moments on neptunium are the spins alone, without the orbital moment, which opposes the spin and is usually as large or larger. The real moments on neptunium, and their order, may be quite different, or they may vanish.", "r²SCAN puts the filled 5f levels of neptunium too high and the empty ones too low, so the real gap may be much wider than r²SCAN's.", "With spin–orbit coupling a gap in r²SCAN+rVV10 is usually too narrow, so it needn't be nearer the real one than the gap without."], "caution": "Some of these results are doubtful; see the notes after them.", "structure": {"cell": {"a": 6.636, "b": 11.555, "c": 8.056, "beta": 105.95}, "sites": [["Rb", "4g", 0, 0.1662, 0], ["Sc", "4h", 0, 0.3334, 0.5], ["Np", "2c", 0, 0, 0.5], ["S", "4i", 0.282, 0, 0.3159], ["S", "8j", 0.2319, 0.1713, 0.6834]], "relaxed_in": "r²SCAN+rVV10", "starting_structure": "a calculated one from the Alexandria database"}, "values": {"magnetic_order": "antiferromagnetic", "kind_of_order_is_decided_in_this_method": false, "net_moment_μB_per_formula_unit": 0.0, "site_moments_μB": {"Np": [2.92, -2.92]}, "with_spin_orbit": {"sizes_of_spin_moments_μB": {"Np": 2.76}}, "without_it_on_the_same_k_points": {"sizes_of_spin_moments_μB": {"Np": 2.92}}, "list_of_orders": [{"order": "the ground state's order (spins opposed in all of the Np–Np pairs at 6.64 Å, half at 6.66 Å and all at 8.06 Å)", "energy_meV_per_magnetic_atom": -1.0}, {"order": "spins opposed in all of the Np–Np pairs at 6.64 Å, half at 6.66 Å and none at 8.06 Å", "energy_meV_per_magnetic_atom": -1.0}, {"order": "spins opposed in none of the Np–Np pairs at 6.64 Å, none at 6.66 Å and all at 8.06 Å", "energy_meV_per_magnetic_atom": -0.1}, {"order": "parallel spins", "energy_meV_per_magnetic_atom": 0}]}, "ground_state": {"method": "r²SCAN+rVV10", "program": "dft", "energy_above_hull_meV_per_atom": 0}, "notes_on_the_results": {"notes": ["By their coarse meshes of k-points, the list's energies can be several meV off.", "The magnetic order is undecided, since the orders that were compared may have ended in different structures or states. The values are for the one that ends lowest. Spins are opposed in all of the Np–Np pairs at 6.64 Å and in half at 6.66 Å. The spins form alternating (1 1 −1) layers, 5.2 Å apart. With its spins parallel, the net moment is 3.00 μB per formula unit, which counts the spin outside the spheres too.", "This is the lowest state found from seven collinear starts. The list's distances and energies, per Np, are from rougher runs with fewer k-points, on the structure relaxed from parallel spins. With the full k-points, and relaxed only where that promised a gain, this state lies 238 meV per Np below parallel spins. Relaxing this order promised next to no gain, so its structure is the one to which the parallel start relaxed. The list leaves out further states, from +241 up.", "The spins lie far apart for so large a coupling. So the final difference probably comes from a distortion or a state that only one of the orders reached."]}}